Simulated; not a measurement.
{"formula": "Ta3VC2As2", "space_group": "P3m1", "property": "electric field gradients and quadrupole couplings", "method": {"name": "r²SCAN", "program": "dft", "known_error": "In our tests on 74 crystals, 83 quadrupole couplings of various elements lay typically 10% from the measured ones, and within 25% four times in five, though small ones can be far off."}, "notes": ["The gradients are for atoms at rest. Vzz is the tensor's principal value of largest size. A coupling is the size of eQVzz/h, for the isotope's tabulated quadrupole moment Q (Stone, IAEA, INDC(NDS)-0833, 2021). A site's number counts its element's sites in the structure's order.", "Spin–orbit coupling is left out, which can move the gradients at and beside Ta. In our tests it moved some heavy elements' by next to nothing, and Bi's in Bi₂Se₃ by over half."], "structure": {"cell": {"a": 3.29, "c": 11.624}, "sites": [["Ta", "1a", 0, 0, 0], ["Ta", "1a", 0, 0, 0.3194], ["Ta", "1b", "1/3", "2/3", 0.514], ["V", "1b", "1/3", "2/3", 0.8212], ["C", "1c", "2/3", "1/3", 0.4166], ["C", "1c", "2/3", "1/3", 0.9041], ["As", "1a", 0, 0, 0.6734], ["As", "1b", "1/3", "2/3", 0.1602]], "relaxed_in": "r²SCAN", "starting_structure": "a calculated one from the Open Quantum Materials Database"}, "values": {"sites": {"Ta1": {"Vzz_1e21_V_per_m2": 5.68, "asymmetry": 0.0, "isotope": "181Ta", "quadrupole_coupling_size_MHz": 435, "highest_NQR_line_MHz": 93.3}, "Ta2": {"Vzz_1e21_V_per_m2": 2.3, "asymmetry": 0.0, "isotope": "181Ta", "quadrupole_coupling_size_MHz": 177, "highest_NQR_line_MHz": 37.9}, "Ta3": {"Vzz_1e21_V_per_m2": 0.93, "asymmetry": 0.0, "isotope": "181Ta", "quadrupole_coupling_size_MHz": 71.5, "highest_NQR_line_MHz": 15.3}, "V": {"Vzz_1e21_V_per_m2": 1.09, "asymmetry": 0.0, "isotope": "51V", "quadrupole_coupling_size_MHz": 1.37, "highest_NQR_line_MHz": 0.295}, "C1": {"Vzz_1e21_V_per_m2": 0.17, "asymmetry": 0.0}, "C2": {"Vzz_1e21_V_per_m2": 0.31, "asymmetry": 0.0}, "As1": {"Vzz_1e21_V_per_m2": -4.76, "asymmetry": 0.0, "Vzz_axis": "along c", "isotope": "75As", "quadrupole_coupling_size_MHz": 35.8, "highest_NQR_line_MHz": 17.9}, "As2": {"Vzz_1e21_V_per_m2": -1.58, "asymmetry": 0.0, "Vzz_axis": "along c", "isotope": "75As", "quadrupole_coupling_size_MHz": 11.9, "highest_NQR_line_MHz": 5.94}}}, "ground_state": {"method": "r²SCAN", "program": "dft", "energy_above_hull_meV_per_atom": 25, "magnetic_order": "none"}, "notes_on_the_results": {"notes": ["By Löwdin's projections, As1's p orbital along the axis of Vzz holds 1.31 electrons, and the two across it 1.22 each on average; As2's p orbital along the axis of Vzz holds 1.29 electrons, and the two across it 1.23 each on average. These counts move charge from anions to cations, so they compare only between sites with like neighbours, and to about 0.03 electron. In our tests an imbalance of under 0.2 electron followed the gradient poorly.", "At Ta1, Ta2, Ta3, V, C1 and C2, a coarser mesh of k-points may change the gradient by up to a quarter, or by 0.04 × 10²¹ V/m² where it is small."]}, "run_times": {"this_property": ["r²SCAN single point with electric field gradients, 2 runs (8 atoms): 14 s (2,166 k-points) and 28 s (4,375 k-points) on 16 vCPUs (AMD EPYC).", "r²SCAN single point (8 atoms, 972 k-points): 30 s on 4 vCPUs (AMD EPYC).", "Together these used 13 vCPU-minutes."]}}